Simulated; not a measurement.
{"formula": "In3PO4", "space_group": "P6_3", "property": "self-trapping of a carrier as a small polaron", "of": {"carrier": "electron"}, "method": {"name": "r²SCAN supercell at one k-point, searched from several distortions in PBEsol, with the carrier's self-interaction avoided by taking its energy from an orbital of the distorted, neutral cell and its forces from a run with a twentieth of it", "program": "VASP 6.6.1, with our DFT code for the permittivities", "known_error": "In 34 cases in oxides and halides, of which only three were free holes, it agreed with measurement on whether a carrier traps itself."}, "notes": ["A starting distortion around a single atom was calculated for In, and for no other element.", "The remaining notes are on the crystal's structure and ground state.", "The gap of an oxide of Zn, Cd, In or tetravalent Sn in r²SCAN is often half the real one."], "values": {"trapping_energy_eV": 0.0}, "structure": {"cell": {"a": 8.324, "c": 4.835}, "sites": [["In", "6c", 0.0871, 0.351, 0], ["P", "2b", "1/3", "2/3", 0.5107], ["O", "2b", "1/3", "2/3", 0.1896], ["O", "6c", 0.1319, 0.5513, 0.6177]], "relaxed_in": "r²SCAN", "starting_structure": "a calculated one, made by putting other elements into a structure from the Materials Project or the Crystallography Open Database and relaxing it with the learned potential PET-OMat"}, "ground_state": {"method": "r²SCAN", "program": "our DFT code", "energy_above_hull_meV_per_atom": 51, "magnetic_order": "none"}, "notes_on_the_results": {"notes": ["The supercell has 48 atoms, and its images lie 9.6 Å apart. In that cell, at one mean-value k-point, away from Γ, VASP relaxed three starting distortions with PBEsol, in which none bound the electron, and then the likeliest of them with r²SCAN. In r²SCAN, at that k-point, the undistorted cell's lowest empty orbital is 76% on In and 23% on O, counting only what lies within spheres about the atoms, which would miss much of it if it is s-like.", "No self-trapped electron was found. From the likeliest starting structure it spread too far to count as localised in both functionals, even when the forces that it exerts on the atoms were artificially increased. So the trapping energy is given as 0. A large polaron, wider than the cell, isn't ruled out."]}, "run_times": {"this_property": ["Our DFT code, r²SCAN single point (16 atoms, 45 k-points): 10 s on 4 vCPUs (Intel Xeon).", "Our DFT code, r²SCAN DFPT Γ-point phonons, permittivity and Born charges with their ground state (16 atoms, 96 k-points, further k-points of its own for the field's response): 85 s on 16 vCPUs (AMD EPYC)."]}}